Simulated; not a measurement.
{"formula": "AgBiO2", "space_group": "P2_1/m", "property": "lattice thermal conductivity", "of": {"temperature_K": 600}, "method": {"name": "the phonons' Boltzmann equation with three-phonon, four-phonon and isotope scattering, and wave-like tunnelling between branches, on forces from r²SCAN+rVV10", "program": "The DFT code, phono3py 4.13 and FourPhonon 1.3, with our own scripts for the force constants", "known_error": "In our test of r²SCAN+rVV10 near 300 K on 14 crystals of layers or chains, and none of molecules, it was typically a factor of 1.4 from the measured value, and mostly too high."}, "notes": ["The crystal is taken as perfectly ordered, and any mixing of its elements on one kind of site, as in a solid solution, would usually lower the conductivity, and greatly if their masses differ widely.", "The conductivity is a mean over directions, for the perfect lattice as it is at 0 K, whether or not that survives to this temperature.", "The force constants were fitted to the forces in 178 randomly displaced supercells, with Born charges found by perturbation theory with r²SCAN.", "The strongest bonds set the cubic forces' share, which says little of a loosely held atom.", "The carriers' medians are weighted by the heat that each mode carries, and that of the free path needn't be the product of the other two. These medians follow whichever modes still carry the heat, so more scattering can raise them.", "Branches are counted from the lowest at each wavevector.", "The phonons' mesh has 1,377 wavevectors, and a listed mode's share of the heat is that of all its equivalent wavevectors together. The modes nearest Γ also stand for the longer waves that the mesh misses, so their shares, and those of the lowest frequencies, depend on the mesh. The four-phonon rates are sampled at random, so the lifetime and share of a mode that is scattered mostly that way can be far off.", "Tunnelling between branches is in the conductivity, and is left out of the shares of the heat and of the medians.", "Wavevectors q are in the reciprocal axes of the conventional cell.", "The vibrations are calculated without spin–orbit coupling, which can shift them with such heavy atoms.", "The remaining notes are on the crystal's structure and ground state.", "r²SCAN+rVV10 puts Cu's and Ag's filled d levels too high, so such a compound's gap is typically 0.8 to 1.5 eV too narrow, and can close.", "With spin–orbit coupling a gap in r²SCAN+rVV10 is usually too narrow, so it needn't be nearer the real one than the gap without."], "caution": "Some of these results are doubtful; see the notes after them.", "structure": {"cell": {"a": 5.816, "b": 3.49, "c": 6.735, "beta": 101.22}, "sites": [["Ag", "2e", 0.1952, 0.25, 0.092], ["Bi", "2e", 0.7326, 0.25, 0.3838], ["O", "2e", 0.0933, 0.25, 0.3735], ["O", "2e", 0.3113, 0.25, 0.8201]], "relaxed_in": "r²SCAN+rVV10", "starting_structure": "a calculated one from the Alexandria database"}, "values": {"conductivity_W_per_m_K": 1.8, "conductivity_by_axis_W_per_m_K": {"a": null, "b": 2.9, "c": null}, "principal_conductivities_W_per_m_K": [null, null, 2.9], "isotopically_pure_conductivity_W_per_m_K": 1.8, "conductivity_in_100_nm_grains_W_per_m_K": 1.6, "frequency_below_which_heat_is_carried_in_100_nm_grains_cm-1": {"50%": 43, "90%": 265}, "percent_of_heat_by_the_lowest_three_branches_in_100_nm_grains": 59, "lattice_thermal_diffusivity_mm2_per_s": 0.77, "isochoric_heat_capacity_MJ_per_m3_K": 2.37, "heat_carriers": {"median_free_path_nm": 9.0, "median_speed_km_per_s": 1.8, "median_lifetime_ps": 5.6, "percent_of_heat_capacity_that_carries_half_the_heat": 2.1}, "frequency_below_which_heat_is_carried_cm-1": {"50%": 36, "90%": 246}, "percent_of_heat_by_frequency_cm-1": {"0 to 50": 61, "50 to 100": 19, "100 to 150": 5, "150 to 200": 2, "200 to 250": 3, "250 to 300": 3, "300 to 350": 1, "350 to 400": 2, "over 400": 4}, "percent_of_heat_by_branch": {"1": 18, "2": 30, "3": 17, "4": 3, "5": 5, "6": 3, "7 to 24": 24}, "modes_that_carry_the_most_heat": [{"branch": 3, "at": "q = (0, 1/17, 0)", "equivalent_wavevectors": 2, "frequency_cm-1": 21, "speed_km_per_s": 3.4, "lifetime_ps": 32, "percent_of_heat": 1.9}, {"branch": 2, "at": "q = (0, 1/17, 1/9)", "equivalent_wavevectors": 4, "frequency_cm-1": 17, "speed_km_per_s": 2.3, "lifetime_ps": 33, "percent_of_heat": 1.6}, {"branch": 3, "at": "q = (1/9, 1/17, 0)", "equivalent_wavevectors": 4, "frequency_cm-1": 22, "speed_km_per_s": 2.8, "lifetime_ps": 18, "percent_of_heat": 1.4}, {"branch": 3, "at": "q = (0, 0, 1/9)", "equivalent_wavevectors": 2, "frequency_cm-1": 18, "speed_km_per_s": 3.4, "lifetime_ps": 23, "percent_of_heat": 1.4}, {"branch": 3, "at": "q = (0, 1/17, 1/9)", "equivalent_wavevectors": 4, "frequency_cm-1": 24, "speed_km_per_s": 3.0, "lifetime_ps": 16, "percent_of_heat": 1.4}, {"branch": 2, "at": "q = (1/9, 1/17, −2/9)", "equivalent_wavevectors": 4, "frequency_cm-1": 25, "speed_km_per_s": 2.6, "lifetime_ps": 20, "percent_of_heat": 1.1}, {"branch": 2, "at": "q = (0, 1/17, 2/9)", "equivalent_wavevectors": 4, "frequency_cm-1": 24, "speed_km_per_s": 2.6, "lifetime_ps": 17, "percent_of_heat": 0.9}, {"branch": 2, "at": "q = (1/9, 0, 0)", "equivalent_wavevectors": 2, "frequency_cm-1": 7, "speed_km_per_s": 1.5, "lifetime_ps": 56, "percent_of_heat": 0.8}], "heat_capacity_weighted_anharmonic_linewidth_percent_of_frequency": 7.4, "cubic_forces_at_classical_thermal_displacements_percent_of_harmonic": 26, "four_phonon_percent_of_heat_carrying_phonons_scattering": 19, "tunnelling_percent_of_conductivity": 17}, "ground_state": {"method": "r²SCAN+rVV10", "program": "dft", "energy_above_hull_meV_per_atom": 48, "magnetic_order": "none"}, "notes_on_the_results": {"notes": ["The direction of the lowest principal value lies 1° from the normal to b and c.", "The lowest value by direction isn't settled, since much of it is tunnelling between modes, which this method overestimates across weakly bound layers or chains. So only the highest counts as a value.", "The conductivity would be 26% higher without four-phonon scattering, and 3% lower in the relaxation-time approximation.", "Our own correction for the longest sound waves, which phono3py's mesh samples poorly, gives 6% of the conductivity.", "The grains' walls are taken to scatter every phonon. The conductivity in grains includes 0.30 W/(m K) of tunnelling, which was calculated again with the walls' scattering added to the modes' widths.", "Tunnelling isn't calculated again for the mean values without four-phonon scattering and with one isotope of each element, but is held at 0.30 W/(m K).", "By the fitted force constants, the lowest optical mode at Γ is 54 cm⁻¹, moving the atoms mostly along b, with 95% of its kinetic energy on Bi; and the lowest mode of the waves that double the cell, at q = (1/2, 0, 0), is 17 cm⁻¹, moving the atoms mostly along b, with 47% of its kinetic energy on Ag and 45% on Bi. Under 40 cm⁻¹ the fit can be off by tens of cm⁻¹, and can hide a weak instability. A mode can be low because its atoms are heavy, so these shares needn't show which atom is held most loosely.", "At 600 K its phonons are strongly damped. Heat then also shifts their frequencies, which is left out, and can change the value by a third or more.", "A separate calculation of its harmonic spectrum, by frozen waves, found no imaginary mode at its own wavevectors.", "The remaining notes are on the crystal's structure and ground state.", "Another structure of this formula, one from the Materials Project in space group P2_1/m too but with its atoms arranged differently, lies 22 meV per atom below the crystal."]}, "run_times": {"this_property": ["Drawing of randomly displaced supercells: 1 s on 4 vCPUs (AMD EPYC).", "r²SCAN+rVV10 single point, 134 runs: from 9 s (40 atoms, 9 k-points) to 45 s (40 atoms, 15 k-points) on 16 vCPUs (Intel Xeon), summing to 39 min.", "r²SCAN+rVV10 single point, 48 runs: from 11 s to 42 s (both of those: 24 atoms, 18 k-points) on 4 vCPUs, summing to 27 min.", "r²SCAN DFPT permittivity and Born charges with their ground state (8 atoms, 100 k-points, further k-points of its own for the field's response): 17 s on 16 vCPUs (Intel Xeon).", "phono3py and FourPhonon, phonon Boltzmann transport with three-phonon scattering and randomly sampled four-phonon processes, after a fit of force constants to given forces (8 atoms, 1,377 three-phonon q-points): 6.5 min on 16 vCPUs (AMD EPYC).", "Together these used 14 vCPU-hours."]}}